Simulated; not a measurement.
{"series": "Ir adatoms on Cu(111), under strain", "what_changes": "the biaxial strain", "about": "These values are gathered from the members' own records, and the series may have further members that aren't given here. A pair of members is compared in the methods that have both. The methods disagree on it if two put it in opposite orders, each by more than any stated margin, and it's otherwise too close to tell if one is within that margin. Signs are counted likewise. A percentage is null where the mean size is within the margin. Agreement between methods doesn't show that they're right.", "quantities": [{"quantity": "barrier for hopping, in the easiest direction, in eV", "methods_and_checks": [{"for": ["3% of biaxial compression", "1.5% of biaxial compression", "1.5% of biaxial tension", "3% of biaxial tension"], "about": "Plane-wave PAW in the DFT code. Sites and paths were searched on a learned potential that was corrected to each member's first method, and were converged in every semilocal one, while any hybrid's values are single points. A barrier for hopping is the highest saddle on the lowest route that was found from the adatom's lowest site to a copy of it, less that site's energy. On flat faces, mostly of metals, r²SCAN+rVV10's barriers have a median error of 26% against 87 measurements, which misses our mark of 20%. No strained, capped, alloyed or partly covered metal was among them."}, {"for": ["no strain"], "about": "Plane-wave PAW in the DFT code. Sites and paths were searched on a learned potential that was corrected to each member's first method, and were converged in every semilocal one, while any hybrid's values are single points. A barrier for hopping is the highest saddle on the lowest route that was found from the adatom's lowest site to a copy of it, less that site's energy. On flat faces, mostly of metals, r²SCAN+rVV10's barriers have a median error of 26% against 87 measurements, which misses our mark of 20%."}], "members": [{"member": "3% of biaxial compression", "r²SCAN+rVV10": 0.099, "PBEsol": 0.107, "RPBE": 0.103}, {"member": "1.5% of biaxial compression", "r²SCAN+rVV10": 0.065, "PBEsol": 0.097, "RPBE": 0.089}, {"member": "no strain", "r²SCAN+rVV10": 0.036, "PBEsol": 0.091, "RPBE": 0.079}, {"member": "1.5% of biaxial tension", "note": "Its own record lists a doubt.", "r²SCAN+rVV10": 0.02, "PBEsol": 0.089, "RPBE": 0.076}, {"member": "3% of biaxial tension", "note": "Its own record lists a doubt.", "r²SCAN+rVV10": 0.023, "PBEsol": 0.09, "RPBE": 0.081}], "agreement": {"margin": 0.02, "all methods": {"on_each_member's_sign": {"agree": 4, "disagree": 0, "too_close_to_tell": 1}, "on_each_pair's_order": {"agree": 0, "disagree": 0, "too_close_to_tell": 10}}, "PBEsol against r²SCAN+rVV10": {"on_each_member's_sign": {"agree": 4, "disagree": 0, "too_close_to_tell": 1}, "on_each_pair's_order": {"agree": 0, "disagree": 0, "too_close_to_tell": 10}, "mean_difference": 0.0462, "mean_absolute_difference_as_percent_of_the_mean_size": 95.1, "mean_absolute_difference_in_changes_between_members_as_percent_of_their_mean_size": 78.5}, "RPBE against r²SCAN+rVV10": {"on_each_member's_sign": {"agree": 4, "disagree": 0, "too_close_to_tell": 1}, "on_each_pair's_order": {"agree": 3, "disagree": 0, "too_close_to_tell": 7}, "mean_difference": 0.037, "mean_absolute_difference_as_percent_of_the_mean_size": 76.1, "mean_absolute_difference_in_changes_between_members_as_percent_of_their_mean_size": 70.0}}}, {"quantity": "adsorption energy, in eV", "methods_and_checks": ["Plane-wave PAW in the DFT code. Sites and paths were searched on a learned potential that was corrected to each member's first method, and were converged in every semilocal one, while any hybrid's values are single points. An adsorption energy is from the clean slab and the free atom, and is negative where the atom binds. Against 26 measured adsorption energies of metal atoms, nearly all on metals, r²SCAN+rVV10's median error is 26% (0.53 eV; always guessing the measured median gives 15%), and it binds too strongly in 21. That misses our mark of 10%."], "members": [{"member": "3% of biaxial compression", "r²SCAN+rVV10": -4.203, "PBEsol": -4.919, "RPBE": -3.566}, {"member": "1.5% of biaxial compression", "r²SCAN+rVV10": -4.178, "PBEsol": -4.886, "RPBE": -3.558}, {"member": "no strain", "r²SCAN+rVV10": -4.19, "PBEsol": -4.897, "RPBE": -3.591}, {"member": "1.5% of biaxial tension", "note": "Its own record lists a doubt.", "r²SCAN+rVV10": -4.22, "PBEsol": -4.921, "RPBE": -3.595}, {"member": "3% of biaxial tension", "note": "Its own record lists a doubt.", "r²SCAN+rVV10": -4.238, "PBEsol": -4.937, "RPBE": -3.609}], "agreement": {"margin": 0.02, "all methods": {"on_each_member's_sign": {"agree": 5, "disagree": 0}, "on_each_pair's_order": {"agree": 2, "disagree": 1, "too_close_to_tell": 7}}, "PBEsol against r²SCAN+rVV10": {"on_each_member's_sign": {"agree": 5, "disagree": 0}, "on_each_pair's_order": {"agree": 5, "disagree": 0, "too_close_to_tell": 5}, "mean_difference": -0.706, "mean_absolute_difference_as_percent_of_the_mean_size": 16.8, "mean_absolute_difference_in_changes_between_members_as_percent_of_their_mean_size": 27.3}, "RPBE against r²SCAN+rVV10": {"on_each_member's_sign": {"agree": 5, "disagree": 0}, "on_each_pair's_order": {"agree": 3, "disagree": 0, "too_close_to_tell": 7}, "mean_difference": 0.622, "mean_absolute_difference_as_percent_of_the_mean_size": 14.8, "mean_absolute_difference_in_changes_between_members_as_percent_of_their_mean_size": 56.7}}}]}